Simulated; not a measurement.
{"series": "On bare β-Ga₂O₃(010), one Ga atom takes 3 of an anionic ligand", "what_changes": "the ligand", "about": "These values are gathered from the members' own records, and the series may have further members that aren't given here. A pair of members is compared in the methods that have both. The methods disagree on it if two put it in opposite orders, each by more than any stated margin, and it's otherwise too close to tell if one is within that margin. Signs are counted likewise. A percentage is null where the mean size is within the margin. Agreement between methods doesn't show that they're right.", "quantities": [{"quantity": "the energy to take up the last ligand from its acid, in eV", "methods_and_checks": ["A model of a step in thermal atomic layer etching. Materials and reagents are varied systematically, so this pair needn't be a known or workable etch. Each value is the energy of its equation's right side less the left, so a large positive one is a very unfavourable step. What isn't in square brackets is a gas. Each gas is the one written molecule, though some would condense or form dimers, as those of Al and Ga do strongly. Plane-wave PAW DFT, with no zero-point terms. Learned potentials proposed the structures, r²SCAN+rVV10 converged them, and any other method is a single point on those. RPBE has no dispersion term, so can put a state that dispersion binds, as it does a large adsorbed molecule, far too high. This sort missed our check against whether acetylacetone etches oxide powders continuously, a little or not at all, which tests only an order. Over 9 cases, the energy of an atom's whole removal from one flat face in r²SCAN+rVV10 put 7 of 20 like pairs (35%) in the measured order, where the mark was 75% and chance gives 50%. So these energies alone don't tell which oxides an acid etches. No other acid was tested. Split afterwards, 4 of 6 pairs of one valence were right, but only 3 of the other 14. The likely reason is that these energies lack the entropy of the gas that is used up, and so favour a metal that takes more ligands. With two or more ligands on the atom, one search alone can miss a far lower form. "], "members": [{"member": "CF₃COO", "note": "[Ga with 2 CF₃COO, 2 H] + CF₃COOH → [Ga with 3 CF₃COO, 3 H]. With 2 CF₃COO, 1 of the surface's own O has changed site. That state's energy includes this, on which the methods can differ much. With 3 CF₃COO, 1 of the surface's own O has changed site. That state's energy includes this, on which the methods can differ much. With 3 CF₃COO, the Ga atom has moved 3.7 Å from its site, and is already partly removed. By a learned potential, the surface with 3 CF₃COO on its Ga atom and 3 H on its O atoms is metastable by about 0.6 eV. The whole face can rebuild to a lower form. Its own record lists a doubt.", "r²SCAN+rVV10": -2.1, "HSE06-D3(BJ)": -1.91, "rev-vdW-DF2": -1.78, "RPBE": -1.12, "ωB97M-V": -2.0}, {"member": "CH₃COO", "note": "[Ga with 2 CH₃COO, 2 H] + CH₃COOH → [Ga with 3 CH₃COO, 3 H]. With 2 CH₃COO, 1 of the surface's own O has changed site. That state's energy includes this, on which the methods can differ much. With 3 CH₃COO, 1 of the surface's own O has changed site. That state's energy includes this, on which the methods can differ much. With 3 CH₃COO, the Ga atom has moved 3.8 Å from its site, and is already partly removed. By a learned potential, the surface with 2 CH₃COO on its Ga atom and 2 H on its O atoms is metastable by about 0.3 eV. The whole face can rebuild to a lower form.", "r²SCAN+rVV10": -2.04, "HSE06-D3(BJ)": -1.91, "rev-vdW-DF2": -1.77, "RPBE": -1.21, "ωB97M-V": -1.94}, {"member": "HCOO", "note": "[Ga with 2 HCOO, 2 H] + HCOOH → [Ga with 3 HCOO, 3 H]. With 2 HCOO, 1 of the surface's own O has changed site. That state's energy includes this, on which the methods can differ much. With 3 HCOO, 1 of the surface's own O has changed site. That state's energy includes this, on which the methods can differ much. With 3 HCOO, the Ga atom has moved 3.8 Å from its site, and is already partly removed. By a learned potential, the surface with 3 HCOO on its Ga atom and 3 H on its O atoms is metastable by about 0.5 eV. The whole face can rebuild to a lower form.", "r²SCAN+rVV10": -1.97, "HSE06-D3(BJ)": -1.83, "rev-vdW-DF2": -1.7, "RPBE": -1.25, "ωB97M-V": -1.85}, {"member": "Me₂amd", "note": "[Ga with 2 Me₂amd, 2 H] + H(Me₂amd) → [Ga with 3 Me₂amd, 3 H]. With 2 Me₂amd, 1 of the surface's own O has changed site. That state's energy includes this, on which the methods can differ much. With 2 Me₂amd, the Ga atom has moved 3.6 Å from its site, and is already partly removed. With 3 Me₂amd, 1 of the surface's own O has changed site. That state's energy includes this, on which the methods can differ much. With 3 Me₂amd, the Ga atom has moved 3.7 Å from its site, and is already partly removed. Me₂amd is N,N'-dimethylacetamidinate. By a learned potential, the surface with 3 Me₂amd on its Ga atom and 3 H on its O atoms is metastable by about 0.7 eV. The whole face can rebuild to a lower form. Its own record lists a doubt.", "r²SCAN+rVV10": -1.59, "HSE06-D3(BJ)": -1.37, "rev-vdW-DF2": -1.27, "RPBE": 0.62, "ωB97M-V": -1.57}, {"member": "OCH₃", "note": "[Ga with 2 OCH₃, 2 H] + CH₃OH → [Ga with 3 OCH₃, 3 H]. With 2 OCH₃, 1 of the surface's own O has changed site. That state's energy includes this, on which the methods can differ much. With 3 OCH₃, 1 of the surface's own O has changed site. That state's energy includes this, on which the methods can differ much. The whole face can rebuild to a lower form.", "r²SCAN+rVV10": -1.44, "HSE06-D3(BJ)": -1.29, "rev-vdW-DF2": -1.22, "RPBE": -0.37, "ωB97M-V": -1.38}, {"member": "OiPr", "note": "[Ga with 2 OiPr, 2 H] + iPrOH → [Ga with 3 OiPr, 3 H]. With 2 OiPr, 1 of the surface's own O has changed site. That state's energy includes this, on which the methods can differ much. With 3 OiPr, 1 of the surface's own O has changed site. That state's energy includes this, on which the methods can differ much. With 3 OiPr, the Ga atom has moved 3.5 Å from its site, and is already partly removed. OiPr is isopropoxide. The whole face can rebuild to a lower form.", "r²SCAN+rVV10": -1.6, "HSE06-D3(BJ)": -1.55, "rev-vdW-DF2": -1.48, "RPBE": -1.16, "ωB97M-V": -1.53}, {"member": "SCH₃", "note": "[Ga with 2 SCH₃, 2 H] + CH₃SH → [Ga with 3 SCH₃, 3 H]. With 2 SCH₃, 1 of the surface's own O has changed site. That state's energy includes this, on which the methods can differ much. With 3 SCH₃, 1 of the surface's own O has changed site. That state's energy includes this, on which the methods can differ much. With 3 SCH₃, the Ga atom has moved 3.6 Å from its site, and is already partly removed. By a learned potential, the surface with 3 SCH₃ on its Ga atom and 3 H on its O atoms is metastable by about 0.3 eV. The whole face can rebuild to a lower form.", "r²SCAN+rVV10": -1.5, "HSE06-D3(BJ)": -1.51, "rev-vdW-DF2": -1.41, "RPBE": -1.14, "ωB97M-V": -1.34}, {"member": "acac", "note": "[Ga with 2 acac, 2 H] + Hacac → [Ga with 3 acac, 3 H]. With 2 acac, 1 of the surface's own O has changed site. That state's energy includes this, on which the methods can differ much. With 2 acac, the Ga atom has moved 3.5 Å from its site, and is already partly removed. With 3 acac, 1 of the surface's own O has changed site. That state's energy includes this, on which the methods can differ much. With 3 acac, the Ga atom has moved 3.5 Å from its site, and is already partly removed. acac is acetylacetonate. The whole face can rebuild to a lower form. Its own record lists a doubt.", "r²SCAN+rVV10": -2.29, "HSE06-D3(BJ)": -2.11, "rev-vdW-DF2": -1.72, "RPBE": 0.51, "ωB97M-V": -2.37}, {"member": "acnac", "note": "[Ga with 2 acnac, 2 H] + Hacnac → [Ga with 3 acnac, 3 H]. With 2 acnac, 1 of the surface's own O has changed site. That state's energy includes this, on which the methods can differ much. With 2 acnac, the Ga atom has moved 4.0 Å from its site, and is already partly removed. With 3 acnac, 1 of the surface's own O has changed site. That state's energy includes this, on which the methods can differ much. With 3 acnac, the Ga atom has moved 3.5 Å from its site, and is already partly removed. acnac is 4-iminopent-2-en-2-olate. The whole face can rebuild to a lower form. Its own record lists a doubt.", "r²SCAN+rVV10": -2.55, "HSE06-D3(BJ)": -2.39, "rev-vdW-DF2": -1.99, "RPBE": 0.55, "ωB97M-V": -2.68}, {"member": "dmae", "note": "[Ga with 2 dmae, 2 H] + Hdmae → [Ga with 3 dmae, 3 H]. With 2 dmae, 1 of the surface's own O has changed site. That state's energy includes this, on which the methods can differ much. With 3 dmae, 1 of the surface's own O has changed site. That state's energy includes this, on which the methods can differ much. dmae is 2-dimethylaminoethoxide. By a learned potential, the surface with 3 dmae on its Ga atom and 3 H on its O atoms is metastable by about 0.7 eV. The whole face can rebuild to a lower form. Its own record lists a doubt.", "r²SCAN+rVV10": -1.48, "HSE06-D3(BJ)": -1.23, "rev-vdW-DF2": -1.15, "RPBE": 0.78, "ωB97M-V": -1.54}, {"member": "hfac", "note": "[Ga with 2 hfac, 2 H] + Hhfac → [Ga with 3 hfac, 3 H]. With 2 hfac, 1 of the surface's own O has changed site. That state's energy includes this, on which the methods can differ much. With 2 hfac, the Ga atom has moved 3.7 Å from its site, and is already partly removed. With 3 hfac, 1 of the surface's own O has changed site. That state's energy includes this, on which the methods can differ much. With 3 hfac, the Ga atom has moved 3.5 Å from its site, and is already partly removed. hfac is hexafluoroacetylacetonate. By a learned potential, the surface with 2 hfac on its Ga atom and 2 H on its O atoms is metastable by about 0.3 eV. The whole face can rebuild to a lower form. Its own record lists a doubt.", "r²SCAN+rVV10": -2.69, "HSE06-D3(BJ)": -2.41, "rev-vdW-DF2": -2.14, "RPBE": -0.17, "ωB97M-V": -2.9}, {"member": "tfac", "note": "[Ga with 2 tfac, 2 H] + Htfac → [Ga with 3 tfac, 3 H]. With 2 tfac, 1 of the surface's own O has changed site. That state's energy includes this, on which the methods can differ much. With 2 tfac, the Ga atom has moved 3.8 Å from its site, and is already partly removed. With 3 tfac, 1 of the surface's own O has changed site. That state's energy includes this, on which the methods can differ much. With 3 tfac, the Ga atom has moved 3.8 Å from its site, and is already partly removed. tfac is trifluoroacetylacetonate. The whole face can rebuild to a lower form. Its own record lists a doubt.", "r²SCAN+rVV10": -2.32, "HSE06-D3(BJ)": -2.05, "rev-vdW-DF2": -1.73, "RPBE": 0.3, "ωB97M-V": -2.47}], "agreement": {"margin": 0.03, "all methods but RPBE": {"on_each_member's_sign": {"agree": 12, "disagree": 0}, "on_each_pair's_order": {"agree": 50, "disagree": 10, "too_close_to_tell": 6}}, "all methods": {"on_each_member's_sign": {"agree": 7, "disagree": 5}, "on_each_pair's_order": {"agree": 24, "disagree": 37, "too_close_to_tell": 5}}, "HSE06-D3(BJ) against r²SCAN+rVV10": {"on_each_member's_sign": {"agree": 12, "disagree": 0}, "on_each_pair's_order": {"agree": 59, "disagree": 2, "too_close_to_tell": 5}, "mean_difference": 0.167, "mean_absolute_difference_as_percent_of_the_mean_size": 8.6, "mean_absolute_difference_in_changes_between_members_as_percent_of_their_mean_size": 19.2}, "rev-vdW-DF2 against r²SCAN+rVV10": {"on_each_member's_sign": {"agree": 12, "disagree": 0}, "on_each_pair's_order": {"agree": 54, "disagree": 6, "too_close_to_tell": 6}, "mean_difference": 0.351, "mean_absolute_difference_as_percent_of_the_mean_size": 17.9, "mean_absolute_difference_in_changes_between_members_as_percent_of_their_mean_size": 39.5}, "ωB97M-V against r²SCAN+rVV10": {"on_each_member's_sign": {"agree": 12, "disagree": 0}, "on_each_pair's_order": {"agree": 60, "disagree": 1, "too_close_to_tell": 5}, "mean_difference": 0.0, "mean_absolute_difference_as_percent_of_the_mean_size": 5.3, "mean_absolute_difference_in_changes_between_members_as_percent_of_their_mean_size": 27.6}, "RPBE against r²SCAN+rVV10": {"on_each_member's_sign": {"agree": 7, "disagree": 5}, "on_each_pair's_order": {"agree": 28, "disagree": 33, "too_close_to_tell": 5}, "mean_difference": 1.66, "mean_absolute_difference_as_percent_of_the_mean_size": 84.5, "mean_absolute_difference_in_changes_between_members_as_percent_of_their_mean_size": 228.5}}}, {"quantity": "the energy for the atom to leave with its ligands, in eV", "methods_and_checks": ["A model of a step in thermal atomic layer etching. Materials and reagents are varied systematically, so this pair needn't be a known or workable etch. Each value is the energy of its equation's right side less the left, so a large positive one is a very unfavourable step. What isn't in square brackets is a gas. Each gas is the one written molecule, though some would condense or form dimers, as those of Al and Ga do strongly. Plane-wave PAW DFT, with no zero-point terms. Learned potentials proposed the structures, r²SCAN+rVV10 converged them, and any other method is a single point on those. RPBE has no dispersion term, so can put a state that dispersion binds, as it does a large adsorbed molecule, far too high. This sort missed our check against whether acetylacetone etches oxide powders continuously, a little or not at all, which tests only an order. Over 9 cases, the energy of an atom's whole removal from one flat face in r²SCAN+rVV10 put 7 of 20 like pairs (35%) in the measured order, where the mark was 75% and chance gives 50%. So these energies alone don't tell which oxides an acid etches. No other acid was tested. Split afterwards, 4 of 6 pairs of one valence were right, but only 3 of the other 14. The likely reason is that these energies lack the entropy of the gas that is used up, and so favour a metal that takes more ligands. With two or more ligands on the atom, one search alone can miss a far lower form. "], "members": [{"member": "CF₃COO", "note": "[Ga with 3 CF₃COO, 3 H] → [vacancy, 3 H] + Ga(CF₃COO)₃. With 3 CF₃COO, 1 of the surface's own O has changed site. That state's energy includes this, on which the methods can differ much. With 3 CF₃COO, the Ga atom has moved 3.7 Å from its site, and is already partly removed. Around the vacancy, 1 of the surface's own O has changed site. That state's energy includes this, on which the methods can differ much. By a learned potential, the surface with 3 CF₃COO on its Ga atom and 3 H on its O atoms is metastable by about 0.6 eV. The whole face can rebuild to a lower form. Its own record lists a doubt.", "r²SCAN+rVV10": 5.42, "HSE06-D3(BJ)": 5.22, "rev-vdW-DF2": 4.45, "RPBE": 2.07, "ωB97M-V": 5.46}, {"member": "CH₃COO", "note": "[Ga with 3 CH₃COO, 3 H] → [vacancy, 3 H] + Ga(CH₃COO)₃. With 3 CH₃COO, 1 of the surface's own O has changed site. That state's energy includes this, on which the methods can differ much. With 3 CH₃COO, the Ga atom has moved 3.8 Å from its site, and is already partly removed. Around the vacancy, 1 of the surface's own O has changed site. That state's energy includes this, on which the methods can differ much. By a learned potential, the surface with 3 CH₃COO on its Ga atom and 3 H on its O atoms is metastable by about 0.2 eV. The whole face can rebuild to a lower form.", "r²SCAN+rVV10": 5.17, "HSE06-D3(BJ)": 5.09, "rev-vdW-DF2": 4.3, "RPBE": 2.07, "ωB97M-V": 5.21}, {"member": "HCOO", "note": "[Ga with 3 HCOO, 3 H] → [vacancy, 3 H] + Ga(HCOO)₃. With 3 HCOO, 1 of the surface's own O has changed site. That state's energy includes this, on which the methods can differ much. With 3 HCOO, the Ga atom has moved 3.8 Å from its site, and is already partly removed. Around the vacancy, 1 of the surface's own O has changed site. That state's energy includes this, on which the methods can differ much. By a learned potential, the surface with 3 HCOO on its Ga atom and 3 H on its O atoms is metastable by about 0.5 eV. The whole face can rebuild to a lower form.", "r²SCAN+rVV10": 5.01, "HSE06-D3(BJ)": 4.9, "rev-vdW-DF2": 4.15, "RPBE": 2.22, "ωB97M-V": 5.01}, {"member": "Me₂amd", "note": "[Ga with 3 Me₂amd, 3 H] → [vacancy, 3 H] + Ga(Me₂amd)₃. With 3 Me₂amd, 1 of the surface's own O has changed site. That state's energy includes this, on which the methods can differ much. With 3 Me₂amd, the Ga atom has moved 3.7 Å from its site, and is already partly removed. Around the vacancy, 1 of the surface's own O has changed site. That state's energy includes this, on which the methods can differ much. By a learned potential, the surface with 3 Me₂amd on its Ga atom and 3 H on its O atoms is metastable by about 0.7 eV. The whole face can rebuild to a lower form. Its own record lists a doubt.", "r²SCAN+rVV10": 5.07, "HSE06-D3(BJ)": 4.93, "rev-vdW-DF2": 4.34, "RPBE": 0.78, "ωB97M-V": 5.25}, {"member": "OCH₃", "note": "[Ga with 3 OCH₃, 3 H] → [vacancy, 3 H] + Ga(OCH₃)₃. With 3 OCH₃, 1 of the surface's own O has changed site. That state's energy includes this, on which the methods can differ much. Around the vacancy, 1 of the surface's own O has changed site. That state's energy includes this, on which the methods can differ much. The whole face can rebuild to a lower form.", "r²SCAN+rVV10": 5.14, "HSE06-D3(BJ)": 4.94, "rev-vdW-DF2": 4.29, "RPBE": 1.9, "ωB97M-V": 5.15}, {"member": "OiPr", "note": "[Ga with 3 OiPr, 3 H] → [vacancy, 3 H] + Ga(OiPr)₃. With 3 OiPr, 1 of the surface's own O has changed site. That state's energy includes this, on which the methods can differ much. With 3 OiPr, the Ga atom has moved 3.5 Å from its site, and is already partly removed. Around the vacancy, 1 of the surface's own O has changed site. That state's energy includes this, on which the methods can differ much. The whole face can rebuild to a lower form.", "r²SCAN+rVV10": 5.26, "HSE06-D3(BJ)": 5.21, "rev-vdW-DF2": 4.44, "RPBE": 2.07, "ωB97M-V": 5.32}, {"member": "SCH₃", "note": "[Ga with 3 SCH₃, 3 H] → [vacancy, 3 H] + Ga(SCH₃)₃. With 3 SCH₃, 1 of the surface's own O has changed site. That state's energy includes this, on which the methods can differ much. With 3 SCH₃, the Ga atom has moved 3.6 Å from its site, and is already partly removed. Around the vacancy, 1 of the surface's own O has changed site. That state's energy includes this, on which the methods can differ much. By a learned potential, the surface with 3 SCH₃ on its Ga atom and 3 H on its O atoms is metastable by about 0.3 eV. The whole face can rebuild to a lower form.", "r²SCAN+rVV10": 4.39, "HSE06-D3(BJ)": 4.54, "rev-vdW-DF2": 3.76, "RPBE": 1.73, "ωB97M-V": 4.25}, {"member": "acac", "note": "[Ga with 3 acac, 3 H] → [vacancy, 3 H] + Ga(acac)₃. With 3 acac, 1 of the surface's own O has changed site. That state's energy includes this, on which the methods can differ much. With 3 acac, the Ga atom has moved 3.5 Å from its site, and is already partly removed. Around the vacancy, 1 of the surface's own O has changed site. That state's energy includes this, on which the methods can differ much. The whole face can rebuild to a lower form. Its own record lists a doubt.", "r²SCAN+rVV10": 4.45, "HSE06-D3(BJ)": 4.37, "rev-vdW-DF2": 3.51, "RPBE": -0.23, "ωB97M-V": 4.64}, {"member": "acnac", "note": "[Ga with 3 acnac, 3 H] → [vacancy, 3 H] + Ga(acnac)₃. With 3 acnac, 1 of the surface's own O has changed site. That state's energy includes this, on which the methods can differ much. With 3 acnac, the Ga atom has moved 3.5 Å from its site, and is already partly removed. Around the vacancy, 1 of the surface's own O has changed site. That state's energy includes this, on which the methods can differ much. The whole face can rebuild to a lower form. Its own record lists a doubt.", "r²SCAN+rVV10": 5.2, "HSE06-D3(BJ)": 5.17, "rev-vdW-DF2": 4.26, "RPBE": 0.3, "ωB97M-V": 5.42}, {"member": "dmae", "note": "[Ga with 3 dmae, 3 H] → [vacancy, 3 H] + Ga(dmae)₃. With 3 dmae, 1 of the surface's own O has changed site. That state's energy includes this, on which the methods can differ much. Around the vacancy, 1 of the surface's own O has changed site. That state's energy includes this, on which the methods can differ much. By a learned potential, the surface with 3 dmae on its Ga atom and 3 H on its O atoms is metastable by about 0.7 eV. The whole face can rebuild to a lower form. Its own record lists a doubt.", "r²SCAN+rVV10": 5.31, "HSE06-D3(BJ)": 5.04, "rev-vdW-DF2": 4.27, "RPBE": 0.06, "ωB97M-V": 5.51}, {"member": "hfac", "note": "[Ga with 3 hfac, 3 H] → [vacancy, 3 H] + Ga(hfac)₃. With 3 hfac, 1 of the surface's own O has changed site. That state's energy includes this, on which the methods can differ much. With 3 hfac, the Ga atom has moved 3.5 Å from its site, and is already partly removed. Around the vacancy, 1 of the surface's own O has changed site. That state's energy includes this, on which the methods can differ much. The whole face can rebuild to a lower form. Its own record lists a doubt.", "r²SCAN+rVV10": 4.24, "HSE06-D3(BJ)": 3.89, "rev-vdW-DF2": 3.28, "RPBE": -0.07, "ωB97M-V": 4.49}, {"member": "tfac", "note": "[Ga with 3 tfac, 3 H] → [vacancy, 3 H] + Ga(tfac)₃. With 3 tfac, 1 of the surface's own O has changed site. That state's energy includes this, on which the methods can differ much. With 3 tfac, the Ga atom has moved 3.8 Å from its site, and is already partly removed. Around the vacancy, 1 of the surface's own O has changed site. That state's energy includes this, on which the methods can differ much. The whole face can rebuild to a lower form. Its own record lists a doubt.", "r²SCAN+rVV10": 4.25, "HSE06-D3(BJ)": 4.04, "rev-vdW-DF2": 3.31, "RPBE": -0.18, "ωB97M-V": 4.37}], "agreement": {"margin": 0.03, "all methods but RPBE": {"on_each_member's_sign": {"agree": 12, "disagree": 0}, "on_each_pair's_order": {"agree": 47, "disagree": 14, "too_close_to_tell": 5}}, "all methods": {"on_each_member's_sign": {"agree": 9, "disagree": 3}, "on_each_pair's_order": {"agree": 34, "disagree": 28, "too_close_to_tell": 4}}, "HSE06-D3(BJ) against r²SCAN+rVV10": {"on_each_member's_sign": {"agree": 12, "disagree": 0}, "on_each_pair's_order": {"agree": 56, "disagree": 4, "too_close_to_tell": 6}, "mean_difference": -0.131, "mean_absolute_difference_as_percent_of_the_mean_size": 3.2, "mean_absolute_difference_in_changes_between_members_as_percent_of_their_mean_size": 29.7}, "rev-vdW-DF2 against r²SCAN+rVV10": {"on_each_member's_sign": {"agree": 12, "disagree": 0}, "on_each_pair's_order": {"agree": 52, "disagree": 6, "too_close_to_tell": 8}, "mean_difference": -0.879, "mean_absolute_difference_as_percent_of_the_mean_size": 17.9, "mean_absolute_difference_in_changes_between_members_as_percent_of_their_mean_size": 25.6}, "ωB97M-V against r²SCAN+rVV10": {"on_each_member's_sign": {"agree": 12, "disagree": 0}, "on_each_pair's_order": {"agree": 57, "disagree": 6, "too_close_to_tell": 3}, "mean_difference": 0.0975, "mean_absolute_difference_as_percent_of_the_mean_size": 2.5, "mean_absolute_difference_in_changes_between_members_as_percent_of_their_mean_size": 26.8}, "RPBE against r²SCAN+rVV10": {"on_each_member's_sign": {"agree": 9, "disagree": 3}, "on_each_pair's_order": {"agree": 40, "disagree": 20, "too_close_to_tell": 6}, "mean_difference": -3.85, "mean_absolute_difference_as_percent_of_the_mean_size": 78.4, "mean_absolute_difference_in_changes_between_members_as_percent_of_their_mean_size": 209.3}}}, {"quantity": "the energy of the whole removal from this site, in eV", "methods_and_checks": ["A model of a step in thermal atomic layer etching. Materials and reagents are varied systematically, so this pair needn't be a known or workable etch. Each value is the energy of its equation's right side less the left, so a large positive one is a very unfavourable step. What isn't in square brackets is a gas. Each gas is the one written molecule, though some would condense or form dimers, as those of Al and Ga do strongly. Plane-wave PAW DFT, with no zero-point terms. Learned potentials proposed the structures, r²SCAN+rVV10 converged them, and any other method is a single point on those. RPBE has no dispersion term, so can put a state that dispersion binds, as it does a large adsorbed molecule, far too high. This sort missed our check against whether acetylacetone etches oxide powders continuously, a little or not at all, which tests only an order. Over 9 cases, the energy of an atom's whole removal from one flat face in r²SCAN+rVV10 put 7 of 20 like pairs (35%) in the measured order, where the mark was 75% and chance gives 50%. So these energies alone don't tell which oxides an acid etches. No other acid was tested. Split afterwards, 4 of 6 pairs of one valence were right, but only 3 of the other 14. The likely reason is that these energies lack the entropy of the gas that is used up, and so favour a metal that takes more ligands. With two or more ligands on the atom, one search alone can miss a far lower form. "], "members": [{"member": "CF₃COO", "note": "[surface] + 3 CF₃COOH → [vacancy, 3 H] + Ga(CF₃COO)₃. Around the vacancy, 1 of the surface's own O has changed site. That state's energy includes this, on which the methods can differ much. The whole face can rebuild to a lower form. Its own record lists a doubt.", "r²SCAN+rVV10": -3.33, "HSE06-D3(BJ)": -3.07, "rev-vdW-DF2": -2.98, "RPBE": -2.81, "ωB97M-V": -3.17}, {"member": "CH₃COO", "note": "[surface] + 3 CH₃COOH → [vacancy, 3 H] + Ga(CH₃COO)₃. Around the vacancy, 1 of the surface's own O has changed site. That state's energy includes this, on which the methods can differ much. The whole face can rebuild to a lower form.", "r²SCAN+rVV10": -3.66, "HSE06-D3(BJ)": -3.4, "rev-vdW-DF2": -3.28, "RPBE": -3.08, "ωB97M-V": -3.51}, {"member": "HCOO", "note": "[surface] + 3 HCOOH → [vacancy, 3 H] + Ga(HCOO)₃. Around the vacancy, 1 of the surface's own O has changed site. That state's energy includes this, on which the methods can differ much. The whole face can rebuild to a lower form.", "r²SCAN+rVV10": -3.5, "HSE06-D3(BJ)": -3.23, "rev-vdW-DF2": -3.13, "RPBE": -2.97, "ωB97M-V": -3.35}, {"member": "Me₂amd", "note": "[surface] + 3 H(Me₂amd) → [vacancy, 3 H] + Ga(Me₂amd)₃. Around the vacancy, 1 of the surface's own O has changed site. That state's energy includes this, on which the methods can differ much. The whole face can rebuild to a lower form. Its own record lists a doubt.", "r²SCAN+rVV10": -2.7, "HSE06-D3(BJ)": -2.68, "rev-vdW-DF2": -2.5, "RPBE": -2.05, "ωB97M-V": -2.59}, {"member": "OCH₃", "note": "[surface] + 3 CH₃OH → [vacancy, 3 H] + Ga(OCH₃)₃. Around the vacancy, 1 of the surface's own O has changed site. That state's energy includes this, on which the methods can differ much. The whole face can rebuild to a lower form.", "r²SCAN+rVV10": -1.96, "HSE06-D3(BJ)": -1.86, "rev-vdW-DF2": -1.88, "RPBE": -1.89, "ωB97M-V": -1.9}, {"member": "OiPr", "note": "[surface] + 3 iPrOH → [vacancy, 3 H] + Ga(OiPr)₃. Around the vacancy, 1 of the surface's own O has changed site. That state's energy includes this, on which the methods can differ much. The whole face can rebuild to a lower form.", "r²SCAN+rVV10": -2.1, "HSE06-D3(BJ)": -2.0, "rev-vdW-DF2": -2.02, "RPBE": -1.87, "ωB97M-V": -2.05}, {"member": "SCH₃", "note": "[surface] + 3 CH₃SH → [vacancy, 3 H] + Ga(SCH₃)₃. Around the vacancy, 1 of the surface's own O has changed site. That state's energy includes this, on which the methods can differ much. The whole face can rebuild to a lower form.", "r²SCAN+rVV10": -3.24, "HSE06-D3(BJ)": -3.34, "rev-vdW-DF2": -3.12, "RPBE": -3.17, "ωB97M-V": -3.13}, {"member": "acac", "note": "[surface] + 3 Hacac → [vacancy, 3 H] + Ga(acac)₃. Around the vacancy, 1 of the surface's own O has changed site. That state's energy includes this, on which the methods can differ much. The whole face can rebuild to a lower form. Its own record lists a doubt.", "r²SCAN+rVV10": -4.05, "HSE06-D3(BJ)": -3.8, "rev-vdW-DF2": -3.51, "RPBE": -3.03, "ωB97M-V": -4.07}, {"member": "acnac", "note": "[surface] + 3 Hacnac → [vacancy, 3 H] + Ga(acnac)₃. Around the vacancy, 1 of the surface's own O has changed site. That state's energy includes this, on which the methods can differ much. The whole face can rebuild to a lower form. Its own record lists a doubt.", "r²SCAN+rVV10": -3.58, "HSE06-D3(BJ)": -3.39, "rev-vdW-DF2": -3.12, "RPBE": -2.54, "ωB97M-V": -3.56}, {"member": "dmae", "note": "[surface] + 3 Hdmae → [vacancy, 3 H] + Ga(dmae)₃. Around the vacancy, 1 of the surface's own O has changed site. That state's energy includes this, on which the methods can differ much. The whole face can rebuild to a lower form. Its own record lists a doubt.", "r²SCAN+rVV10": -3.56, "HSE06-D3(BJ)": -3.31, "rev-vdW-DF2": -3.23, "RPBE": -2.35, "ωB97M-V": -3.51}, {"member": "hfac", "note": "[surface] + 3 Hhfac → [vacancy, 3 H] + Ga(hfac)₃. Around the vacancy, 1 of the surface's own O has changed site. That state's energy includes this, on which the methods can differ much. The whole face can rebuild to a lower form. Its own record lists a doubt.", "r²SCAN+rVV10": -4.37, "HSE06-D3(BJ)": -4.06, "rev-vdW-DF2": -3.8, "RPBE": -3.24, "ωB97M-V": -4.29}, {"member": "tfac", "note": "[surface] + 3 Htfac → [vacancy, 3 H] + Ga(tfac)₃. Around the vacancy, 1 of the surface's own O has changed site. That state's energy includes this, on which the methods can differ much. The whole face can rebuild to a lower form. Its own record lists a doubt.", "r²SCAN+rVV10": -4.19, "HSE06-D3(BJ)": -3.91, "rev-vdW-DF2": -3.62, "RPBE": -3.05, "ωB97M-V": -4.22}], "agreement": {"margin": 0.03, "all methods but RPBE": {"on_each_member's_sign": {"agree": 12, "disagree": 0}, "on_each_pair's_order": {"agree": 58, "disagree": 4, "too_close_to_tell": 4}}, "all methods": {"on_each_member's_sign": {"agree": 12, "disagree": 0}, "on_each_pair's_order": {"agree": 48, "disagree": 14, "too_close_to_tell": 4}}, "HSE06-D3(BJ) against r²SCAN+rVV10": {"on_each_member's_sign": {"agree": 12, "disagree": 0}, "on_each_pair's_order": {"agree": 61, "disagree": 2, "too_close_to_tell": 3}, "mean_difference": 0.183, "mean_absolute_difference_as_percent_of_the_mean_size": 5.9, "mean_absolute_difference_in_changes_between_members_as_percent_of_their_mean_size": 15.7}, "rev-vdW-DF2 against r²SCAN+rVV10": {"on_each_member's_sign": {"agree": 12, "disagree": 0}, "on_each_pair's_order": {"agree": 61, "disagree": 1, "too_close_to_tell": 4}, "mean_difference": 0.338, "mean_absolute_difference_as_percent_of_the_mean_size": 10.1, "mean_absolute_difference_in_changes_between_members_as_percent_of_their_mean_size": 24.6}, "ωB97M-V against r²SCAN+rVV10": {"on_each_member's_sign": {"agree": 12, "disagree": 0}, "on_each_pair's_order": {"agree": 63, "disagree": 1, "too_close_to_tell": 2}, "mean_difference": 0.0742, "mean_absolute_difference_as_percent_of_the_mean_size": 2.5, "mean_absolute_difference_in_changes_between_members_as_percent_of_their_mean_size": 8.7}, "RPBE against r²SCAN+rVV10": {"on_each_member's_sign": {"agree": 12, "disagree": 0}, "on_each_pair's_order": {"agree": 50, "disagree": 12, "too_close_to_tell": 4}, "mean_difference": 0.683, "mean_absolute_difference_as_percent_of_the_mean_size": 20.4, "mean_absolute_difference_in_changes_between_members_as_percent_of_their_mean_size": 56.5}}}, {"quantity": "the energy of the whole removal from the bulk crystal, in eV", "methods_and_checks": ["A model of a step in thermal atomic layer etching. Materials and reagents are varied systematically, so this pair needn't be a known or workable etch. Each value is the energy of its equation's right side less the left, so a large positive one is a very unfavourable step. What isn't in square brackets is a gas. Each gas is the one written molecule, though some would condense or form dimers, as those of Al and Ga do strongly. Plane-wave PAW DFT, with no zero-point terms. Learned potentials proposed the structures, r²SCAN+rVV10 converged them, and any other method is a single point on those. RPBE has no dispersion term, so can put a state that dispersion binds, as it does a large adsorbed molecule, far too high. This sort missed our check against whether acetylacetone etches oxide powders continuously, a little or not at all, which tests only an order. Over 9 cases, the energy of an atom's whole removal from one flat face in r²SCAN+rVV10 put 7 of 20 like pairs (35%) in the measured order, where the mark was 75% and chance gives 50%. So these energies alone don't tell which oxides an acid etches. No other acid was tested. Split afterwards, 4 of 6 pairs of one valence were right, but only 3 of the other 14. The likely reason is that these energies lack the entropy of the gas that is used up, and so favour a metal that takes more ligands. With two or more ligands on the atom, one search alone can miss a far lower form. "], "members": [{"member": "CF₃COO", "note": "[Ga's share of the crystal] + 3 CF₃COOH → Ga(CF₃COO)₃ + 1.5 H₂O. Its own record lists a doubt.", "r²SCAN+rVV10": 0.65, "HSE06-D3(BJ)": 0.81, "rev-vdW-DF2": 0.55, "RPBE": 0.11, "ωB97M-V": 0.77}, {"member": "CH₃COO", "note": "[Ga's share of the crystal] + 3 CH₃COOH → Ga(CH₃COO)₃ + 1.5 H₂O.", "r²SCAN+rVV10": 0.32, "HSE06-D3(BJ)": 0.47, "rev-vdW-DF2": 0.24, "RPBE": -0.16, "ωB97M-V": 0.42}, {"member": "HCOO", "note": "[Ga's share of the crystal] + 3 HCOOH → Ga(HCOO)₃ + 1.5 H₂O.", "r²SCAN+rVV10": 0.48, "HSE06-D3(BJ)": 0.65, "rev-vdW-DF2": 0.39, "RPBE": -0.04, "ωB97M-V": 0.59}, {"member": "Me₂amd", "note": "[Ga's share of the crystal] + 3 H(Me₂amd) → Ga(Me₂amd)₃ + 1.5 H₂O. Its own record lists a doubt.", "r²SCAN+rVV10": 1.28, "HSE06-D3(BJ)": 1.19, "rev-vdW-DF2": 1.02, "RPBE": 0.87, "ωB97M-V": 1.35}, {"member": "OCH₃", "note": "[Ga's share of the crystal] + 3 CH₃OH → Ga(OCH₃)₃ + 1.5 H₂O.", "r²SCAN+rVV10": 2.02, "HSE06-D3(BJ)": 2.01, "rev-vdW-DF2": 1.65, "RPBE": 1.03, "ωB97M-V": 2.03}, {"member": "OiPr", "note": "[Ga's share of the crystal] + 3 iPrOH → Ga(OiPr)₃ + 1.5 H₂O.", "r²SCAN+rVV10": 1.88, "HSE06-D3(BJ)": 1.87, "rev-vdW-DF2": 1.51, "RPBE": 1.05, "ωB97M-V": 1.89}, {"member": "SCH₃", "note": "[Ga's share of the crystal] + 3 CH₃SH → Ga(SCH₃)₃ + 1.5 H₂O.", "r²SCAN+rVV10": 0.74, "HSE06-D3(BJ)": 0.54, "rev-vdW-DF2": 0.4, "RPBE": -0.24, "ωB97M-V": 0.8}, {"member": "acac", "note": "[Ga's share of the crystal] + 3 Hacac → Ga(acac)₃ + 1.5 H₂O. Its own record lists a doubt.", "r²SCAN+rVV10": -0.07, "HSE06-D3(BJ)": 0.08, "rev-vdW-DF2": 0.02, "RPBE": -0.11, "ωB97M-V": -0.14}, {"member": "acnac", "note": "[Ga's share of the crystal] + 3 Hacnac → Ga(acnac)₃ + 1.5 H₂O. Its own record lists a doubt.", "r²SCAN+rVV10": 0.4, "HSE06-D3(BJ)": 0.48, "rev-vdW-DF2": 0.4, "RPBE": 0.38, "ωB97M-V": 0.38}, {"member": "dmae", "note": "[Ga's share of the crystal] + 3 Hdmae → Ga(dmae)₃ + 1.5 H₂O. Its own record lists a doubt.", "r²SCAN+rVV10": 0.42, "HSE06-D3(BJ)": 0.57, "rev-vdW-DF2": 0.3, "RPBE": 0.57, "ωB97M-V": 0.43}, {"member": "hfac", "note": "[Ga's share of the crystal] + 3 Hhfac → Ga(hfac)₃ + 1.5 H₂O. Its own record lists a doubt.", "r²SCAN+rVV10": -0.39, "HSE06-D3(BJ)": -0.19, "rev-vdW-DF2": -0.28, "RPBE": -0.32, "ωB97M-V": -0.36}, {"member": "tfac", "note": "[Ga's share of the crystal] + 3 Htfac → Ga(tfac)₃ + 1.5 H₂O. Its own record lists a doubt.", "r²SCAN+rVV10": -0.21, "HSE06-D3(BJ)": -0.04, "rev-vdW-DF2": -0.1, "RPBE": -0.13, "ωB97M-V": -0.29}], "agreement": {"margin": 0.03, "all methods but RPBE": {"on_each_member's_sign": {"agree": 11, "disagree": 1}, "on_each_pair's_order": {"agree": 58, "disagree": 4, "too_close_to_tell": 4}}, "all methods": {"on_each_member's_sign": {"agree": 8, "disagree": 4}, "on_each_pair's_order": {"agree": 48, "disagree": 14, "too_close_to_tell": 4}}, "HSE06-D3(BJ) against r²SCAN+rVV10": {"on_each_member's_sign": {"agree": 11, "disagree": 1}, "on_each_pair's_order": {"agree": 61, "disagree": 2, "too_close_to_tell": 3}, "mean_difference": 0.0767, "mean_absolute_difference_as_percent_of_the_mean_size": 17.4, "mean_absolute_difference_in_changes_between_members_as_percent_of_their_mean_size": 15.7}, "rev-vdW-DF2 against r²SCAN+rVV10": {"on_each_member's_sign": {"agree": 11, "disagree": 0, "too_close_to_tell": 1}, "on_each_pair's_order": {"agree": 61, "disagree": 1, "too_close_to_tell": 4}, "mean_difference": -0.118, "mean_absolute_difference_as_percent_of_the_mean_size": 23.0, "mean_absolute_difference_in_changes_between_members_as_percent_of_their_mean_size": 24.3}, "ωB97M-V against r²SCAN+rVV10": {"on_each_member's_sign": {"agree": 12, "disagree": 0}, "on_each_pair's_order": {"agree": 62, "disagree": 1, "too_close_to_tell": 3}, "mean_difference": 0.0292, "mean_absolute_difference_as_percent_of_the_mean_size": 7.8, "mean_absolute_difference_in_changes_between_members_as_percent_of_their_mean_size": 8.9}, "RPBE against r²SCAN+rVV10": {"on_each_member's_sign": {"agree": 9, "disagree": 3}, "on_each_pair's_order": {"agree": 50, "disagree": 12, "too_close_to_tell": 4}, "mean_difference": -0.376, "mean_absolute_difference_as_percent_of_the_mean_size": 57.7, "mean_absolute_difference_in_changes_between_members_as_percent_of_their_mean_size": 56.3}}}]}